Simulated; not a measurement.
{"formula": "NiRh2In3", "space_group": "P-3m1", "property": "optical response and colour of a metal", "method": {"name": "r²SCAN", "program": "dft", "known_error": "In our tests on 21 metals, its reflectance near 633 nm missed the measured one by 4 percentage points in the median, but by 19 to 28 in copper, TiN and AuAl₂, and in an earlier test by 38 in VN."}, "notes": ["The spectrum is that of independent particles, without local fields or spin–orbit coupling. The free electrons' damping isn't calculated, but taken as 0.1 eV. The transitions between bands are smeared by 0.1 eV, and their lifetimes, which would smooth peaks and dips, are left out.", "A reflectance is a flat surface's at normal incidence, and the colour is that of its mirror reflection in daylight. They and ε are means over polarisations. The film is free-standing and has that mean ε, and the sunlight is AM1.5G. The sphere is far smaller than the wavelength, and a value for a range is a mean over photon energy.", "The lowest plasmon is taken as the first energy at which ε₁ rises through zero with an ε₂ under 2, or under 5 if that zero is sharp. The strongest peak of energy loss can lie far higher. Over 8 eV ε₁ often grazes zero, so the plasmon can be many eV wide, and another zero could have counted. Its energy hasn't been tested against measurement."], "values": {"unscreened_plasma_energy_of_free_electrons_eV": 4.59, "least_unscreened_plasma_energy_over_polarisations_eV": 4.36, "polarisation_of_plasmon_and_onset": "none, as they are those of the mean ε", "lowest_plasmon_eV": 12.25, "interband_onset_eV": null, "reflectance_percent": {"450 nm": 41, "550 nm": 44, "633 nm": 49, "650 nm": 49}, "permittivity_at_633_nm": {"ε1": -1.6, "ε2": 12}, "interband_ε2": {"0.5 eV": 66, "0.75 eV": 21, "1 eV": 14, "1.25 eV": 12, "1.5 eV": 13, "2 eV": 12, "3 eV": 8.8, "5 eV": 9.1}, "plasmonic_quality_−ε1/ε2_at_633_nm": 0.13, "colour_CIELAB": {"L*": 72, "a*": 4, "b*": 4, "C*": 6}, "sunlight_absorbed_by_an_opaque_piece_percent": 43, "daylight_through_a_10_nm_film_percent": 38, "width_of_hyperbolic_range_eV": 0.0, "absorption_of_a_small_sphere_in_water_um2_per_um3": {"400 to 700 nm": 22, "700 to 1350 nm": 8.6}, "mean_interband_ε2_from_800_to_2500_nm": 20}, "structure": {"cell": {"a": 4.496, "c": 11.037}, "sites": [["Ni", "2d", "1/3", "2/3", 0.1682], ["Rh", "1a", 0, 0, 0], ["Rh", "1b", 0, 0, 0.5], ["Rh", "2d", "1/3", "2/3", 0.6675], ["In", "2c", 0, 0, 0.2466], ["In", "2d", "1/3", "2/3", 0.4142], ["In", "2d", "1/3", "2/3", 0.9177]], "relaxed_in": "r²SCAN", "starting_structure": "a calculated one from the Alexandria database"}, "ground_state": {"method": "r²SCAN", "program": "dft", "energy_above_hull_meV_per_atom": 62, "magnetic_order": "none"}, "notes_on_the_results": {"notes": ["The free electrons' plasma energy is 4.59 eV (4.7 across c and 4.4 along c). The mean ε₁ first rises through zero at 2.30 eV, but with an ε₂ of 10 that is too damped to count as a plasmon. The lowest zero that is sharp, or has little loss, is the plasmon at 12.25 eV.", "Up to 8 eV, the mean ε₂ of the transitions between bands has local peaks of 11 at 4.7 eV and 13 at 6.2 eV. It is already over 1 at 0.3 eV, the lowest energy that is looked at, so no onset is given. A clear window, in which it stays under 1 just above the plasmon, is looked for only where the plasmon lies under 5 eV.", "Between 0.5 and 5 eV, a small sphere of it in water absorbs with its most prominent peak at 3.32 eV, where its cross-section for each volume is 34 μm² per μm³ and ε is 1.5 + 7.0i. By 5 eV that cross-section has risen further, to 46. The sphere's plasmon needs ε₁ near −3.5 and a small ε₂.", "From 2.26 eV to 2.35 eV, ε₁ is negative for one polarisation and positive for another. But to count as hyperbolic it has to be larger in size than ε₂ in both, and no such range is 0.05 eV wide. Within that stretch it comes nearest at 2.32 eV, where ε is 0.41 + 11i across c and −0.35 + 9.3i along c."]}, "run_times": {"this_property": ["r²SCAN single point with independent-particle optics (12 atoms, 400 k-points, 182 bands, k·p interpolation between the k-points): 1.9 min on 4 vCPUs (AMD EPYC)."]}}